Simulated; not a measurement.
{"formula": "Li3Hg2SbO6", "space_group": "C2/m", "property": "Mössbauer parameters", "of": {"nucleus": "121Sb"}, "method": {"name": "r²SCAN", "program": "dft", "known_error": "In our tests its isomer shifts missed 16 measured ones by 0.5 mm/s on average, and its quadrupole couplings missed 83 measured ones of various elements, three of them Sb's, by 10% in the median."}, "notes": ["The parameters are for atoms at rest. Velocities are for the γ ray of 37.13 keV. The coupling is eQVzz, for the ground level's tabulated quadrupole moment Q of −543 mb (Stone, IAEA, INDC(NDS)-0833, 2021).", "The isomer shift is against InSb, from the density at the nucleus by a straight line that is fitted to the measured shifts of 16 sites. In our tests that line put InSb itself at +0.47 mm/s, and not at zero. How well it ranks similar crystals hasn't been tested.", "Spin–orbit coupling is left out, which can move the gradients at and beside Hg and Sb. In our tests it moved some heavy elements' by next to nothing, and Bi's in Bi₂Se₃ by over half."], "values": {"sites": {"Sb": {"isomer_shift_mm_per_s": 7.34, "quadrupole_coupling_mm_per_s": -1.32, "Vzz_1e21_V_per_m2": 3.01, "asymmetry": 0.4, "Vzz_axis": "at 81° to its shortest bond (to O)"}}}, "structure": {"cell": {"a": 5.652, "b": 10.072, "c": 5.302, "beta": 110.99}, "sites": [["Li", "2a", 0, 0, 0], ["Li", "4g", 0, 0.3662, 0], ["Hg", "4h", 0, 0.1736, 0.5], ["Sb", "2d", 0, 0.5, 0.5], ["O", "4i", 0.2803, 0, 0.7263], ["O", "8j", 0.2133, 0.3619, 0.7512]], "relaxed_in": "r²SCAN", "starting_structure": "a guess, made by putting other elements into a structure that a learned potential had relaxed, and scaling its cell"}, "ground_state": {"method": "r²SCAN", "program": "dft", "energy_above_hull_meV_per_atom": 109, "magnetic_order": "none"}, "notes_on_the_results": {"notes": ["By Löwdin's projections, Sb's valence shell holds 1.03 s and 1.90 p electrons, of which the p orbital along the axis of Vzz holds 0.63 electrons, and the two across it 0.63 each on average. These counts move charge from anions to cations, so they compare only between sites with like neighbours, and to about 0.03 electron. In our tests an imbalance of under 0.2 electron followed the gradient poorly. In a few test crystals an s electron was worth about −19 mm/s of shift, and a p electron +1.", "The remaining notes are on the crystal's structure and ground state.", "At its size, the gap in r²SCAN is typically 20 to 40% too narrow, by our tests, and can be under half the real one."]}, "run_times": {"this_property": ["r²SCAN single point with electric field gradients (12 atoms, 288 k-points): 25 s on 4 vCPUs (Intel Xeon).", "r²SCAN single point (12 atoms, 288 k-points): 31 s on 4 vCPUs (Intel Xeon).", "Together these used 3.7 vCPU-minutes."]}}